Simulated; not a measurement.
{"film": "amorphous In–Ga oxide (In:Ga = 1:5)", "defect": "an oxygen vacancy", "method": "Plane-wave PAW DFT in VASP 6.6.1, with the potentials In_d, Ga_d_GW, Zn, O and H, at 450 eV, in a periodic amorphous cell of about 72 metal atoms, made self-consistent at the one k-point (¼, ¼, ¼). Each run begins with a rough one in PBEsol, which in a charged cell gives a BRMIX warning, as it starts from neutral atoms. Every run is a single point at a structure that r²SCAN relaxed in our DFT code, in a cell that a learned potential had quenched. A defect's structure is a minimum from a search about one site. It needn't be the lowest there, nor its charge the stable one. The cell has one defect for about 100 O, and a uniform background cancels any charge. Its O are matched to the perfect film's by the least movement, which also names any vacant site, and a distance from the defect is from the nearest of that site and its H. The O K edge is the absorption of X-rays by one O's 1s electron, in the dipole approximation, as the mean of three polarisations. The cell is made self-consistent, without spin, with a whole 1s electron or half of one taken from that O and from the cell, in the meta-GGA r²SCAN or LAK. With that density held, the empty levels are found at four special k-points. A line's energy is its level, plus the cost in total energy of the whole hole in the same functional, plus one constant for each method, which puts crystalline ZnO's highest peak at 537.6 eV, the median of seven published spectra, which span 1.1 eV. Lines are Gaussians, 1 eV wide at half height, and there are no vibrations or excitations of a second electron. Everything is for 528 to 548 eV. The edge is where the cross-section first reaches 0.25 Mb, the mean energy is weighted by it, and a peak is a maximum that stands out by 3% of the highest. An initial-state shift is the depth of r²SCAN's 1s level with no hole, less the mean in the perfect cell. For that, the levels of the half of the atoms that lie furthest from the defect are aligned with the perfect cell's. The O is the hydroxyl's, or at a vacancy the one within 4 Å whose level the vacancy changes most, up or down. It's compared with the O at the same site of the perfect film. A film's spectrum would be the mean over all its O. The initial-state shifts aren't corrected for the charged defect's periodic images or background. In, Ga and Zn count as bonded to O within 2.65, 2.35 and 2.5 Å, and to H within 2.45, 2.2 and 2.25, and H to O within 1.3.", "film's_making": "The film is modelled by 8 cubic, periodic and stoichiometric cells of 180 atoms, with no surface and no hydrogen of their own. A learned potential cooled each from a melt, at 10 K/ps from 1,900 to 700 K, at no pressure. r²SCAN relaxed the cells to zero pressure, though a cube keeps a shear stress of about 1 GPa, and aged them: it put a vacancy (neutral, and +2) or a proton at each O, or a hydride beside each metal atom, relaxed, undid that and relaxed again, and kept any form that was over 0.04 eV lower with no O–O or metal–metal bond. A wider search can still find lower ones. A sputtered or ALD film isn't made so, and its structure may differ.", "known_errors": "At three sites in r²SCAN with a whole hole, a 3×3×3 mesh in place of the four k-points changed the cross-section by 1% on average, and moved the edge and peaks by at most 0.1 eV, though a faint peak can come or go. No larger cell was tried, and no second code has repeated a spectrum.", "lab_check": "Six measured peaks of crystalline β-Ga₂O₃, In₂O₃ and Mg(OH)₂ were compared with our nearest ones. On the scale that we had fixed beforehand, from the highest peaks of ZnO and MgO, r²SCAN's with a whole hole were 1.0 eV off on average, or 30% of the peaks' spacing, which misses our bar of 15%. That matched different peaks of MgO, so after seeing the spectra we set the scale here on ZnO alone. On it the miss is 0.5 eV (15%) with a whole hole in either functional, which is no fresh test. Half a hole does as well on the oxides, but gives no separate first peak in the hydroxide. The heights weren't checked, and we found no measured spectrum of a film like these or of a defect.", "series": "O K edges: oxygen vacancies in amorphous In–Ga oxide (In:Ga = 1:5)", "cell": {"name": "cell 7, site 85", "atoms_with_no_defect": "In12 Ga60 O108", "side_Å": 12.94, "film's_density_g/cm³": 5.5}, "charge": "+2", "metals_about_the_vacant_site_in_the_perfect_film": "InGa2", "atoms_within_4_Å_of_the_defect_or_described_below,_by_their_numbers_in_this_cell,_xyz_in_Å": "the vacant site: 0.00 0.00 0.00; In 2: 0.78 1.40 1.62; O 162: -1.18 1.64 -1.25; O 140: 2.33 0.64 0.50; O 127: -1.30 1.54 1.49; Ga 65: -2.37 0.93 0.05; O 160: -1.54 -2.25 0.85; Ga 56: 2.57 0.24 -1.27; Ga 38: 0.02 -3.07 0.24; O 103: -2.92 -0.43 -1.09; O 141: -0.75 -2.72 -1.46; O 166: 0.77 3.11 0.33; O 143: 1.67 1.44 -2.40; O 75: 1.82 -2.73 0.29; Ga 49: -0.15 1.87 -2.76; O 115: -0.09 0.47 3.37; Ga 13: -2.55 -2.27 -0.96; Ga 40: -2.02 0.31 2.91; O 152: -3.25 -0.08 1.50; O 112: 2.57 -1.37 -2.11", "about_this_form": ["The film doesn't go back once this defect is undone, so its changes include a lasting rearrangement."], "O": "atom 162", "is": "the most changed O within 4 Å", "neighbours_(and_how_many_O_each_metal_has)": "Ga at 1.85 Å (4 O), Ga at 1.90 Å (5 O), In at 2.10 Å (6 O)", "from_the_defect_Å": 2.37, "in_the_perfect_film": "Ga at 1.90 Å (4 O), Ga at 1.93 Å (4 O), Ga at 2.12 Å (5 O), In at 2.20 Å (6 O)", "moved_from_there_Å": 0.62, "initial-state_shift_in_r²SCAN_eV": -0.1, "of_which_the_change_from_the_perfect_film_eV": -0.91, "absorption_in_the_perfect_film": {"cross-section_in_Mb_at_every_0.5_eV_from_528_eV": {"r²SCAN, whole hole": "0.00 0.00 0.00 0.00 0.00 0.00 0.00 0.00 0.02 0.08 0.26 0.59 1.08 1.45 1.14 0.77 0.73 0.85 0.92 0.95 0.88 0.80 0.75 0.73 0.73 0.65 0.58 0.59 0.56 0.46 0.39 0.33 0.31 0.32 0.33 0.32 0.29 0.27 0.27 0.28 0.31", "r²SCAN, half a hole": "0.00 0.00 0.00 0.00 0.00 0.00 0.00 0.01 0.05 0.13 0.24 0.45 0.86 1.19 1.11 0.87 0.83 0.89 1.02 1.12 1.07 1.01 0.91 0.92 0.93 0.86 0.80 0.78 0.75 0.69 0.55 0.43 0.40 0.41 0.41 0.37 0.33 0.32 0.31 0.33 0.38", "LAK, whole hole": "0.00 0.00 0.00 0.00 0.00 0.00 0.00 0.00 0.02 0.09 0.27 0.60 1.10 1.43 1.07 0.73 0.75 0.86 0.88 0.86 0.82 0.77 0.71 0.69 0.70 0.63 0.56 0.56 0.54 0.46 0.40 0.34 0.31 0.32 0.32 0.29 0.27 0.26 0.27 0.28 0.32"}, "peaks_in_eV_(and_Mb)": {"r²SCAN, whole hole": "534.5 (1.45), 537.4 (0.95)", "r²SCAN, half a hole": "534.6 (1.21), 537.5 (1.12)", "LAK, whole hole": "534.5 (1.43), 536.9 (0.89)"}, "edge_eV": {"r²SCAN, whole hole": 532.99, "r²SCAN, half a hole": 533.03, "LAK, whole hole": 532.95}, "mean_energy_eV": {"r²SCAN, whole hole": 538.73, "r²SCAN, half a hole": 539.16, "LAK, whole hole": 538.71}}, "absorption_with_the_defect": {"cross-section_in_Mb_at_every_0.5_eV_from_528_eV": {"r²SCAN, whole hole": "0.00 0.00 0.00 0.00 0.00 0.00 0.02 0.06 0.20 0.46 0.69 0.81 0.76 0.72 0.80 0.75 0.70 0.74 0.82 0.86 0.79 0.68 0.64 0.64 0.62 0.59 0.62 0.60 0.55 0.53 0.56 0.56 0.51 0.47 0.41 0.37 0.35 0.34 0.33 0.30 0.33", "r²SCAN, half a hole": "0.00 0.00 0.00 0.00 0.00 0.01 0.04 0.11 0.24 0.39 0.57 0.72 0.70 0.73 0.76 0.73 0.74 0.80 0.93 1.01 0.93 0.80 0.74 0.73 0.71 0.75 0.82 0.79 0.71 0.71 0.73 0.69 0.64 0.58 0.51 0.47 0.45 0.42 0.38 0.38 0.42", "LAK, whole hole": "0.00 0.00 0.00 0.00 0.00 0.00 0.02 0.07 0.24 0.50 0.68 0.80 0.77 0.75 0.79 0.72 0.67 0.70 0.77 0.81 0.74 0.63 0.60 0.63 0.61 0.58 0.59 0.59 0.55 0.53 0.56 0.54 0.49 0.44 0.40 0.35 0.33 0.34 0.32 0.30 0.33"}, "peaks_in_eV_(and_Mb)": {"r²SCAN, whole hole": "533.6 (0.82), 535.1 (0.80), 537.4 (0.86), 541.1 (0.62), 543.2 (0.57)", "r²SCAN, half a hole": "533.6 (0.72), 534.9 (0.76), 537.4 (1.01), 541.1 (0.82), 542.9 (0.73)", "LAK, whole hole": "533.6 (0.81), 534.9 (0.79), 537.5 (0.81), 539.6 (0.63), 543.2 (0.56)"}, "edge_eV": {"r²SCAN, whole hole": 532.11, "r²SCAN, half a hole": 532.03, "LAK, whole hole": 532.01}, "mean_energy_eV": {"r²SCAN, whole hole": 539.01, "r²SCAN, half a hole": 539.43, "LAK, whole hole": 538.95}}, "change_from_the_perfect_film_eV": {"edge": {"r²SCAN, whole hole": -0.88, "r²SCAN, half a hole": -1.0, "LAK, whole hole": -0.94}, "mean energy": {"r²SCAN, whole hole": 0.27, "r²SCAN, half a hole": 0.27, "LAK, whole hole": 0.24}}, "run_times": ["r²SCAN ground state, with core levels and field gradients, in VASP, 2 runs (179 to 180 atoms): 568 to 709 s each on 16 vCPUs (Intel Xeon).", "r²SCAN single point with a core hole, and its absorption at that density, in VASP, 2 runs (179 to 180 atoms): 2,440 to 3,256 s each on 16 vCPUs (AMD EPYC).", "r²SCAN single point with half a core hole, and its absorption at that density, in VASP, 2 runs (179 to 180 atoms): 1,629 to 2,596 s each on 16 vCPUs (AMD EPYC, Intel Xeon).", "LAK single point with a core hole, and its absorption at that density, in VASP, 2 runs (179 to 180 atoms): 2,593 to 3,452 s each on 16 vCPUs (AMD EPYC, Intel Xeon).", "LAK ground state, with core levels and field gradients, in VASP, 2 runs (179 to 180 atoms): 754 to 825 s each on 16 vCPUs (AMD EPYC, Intel Xeon)."]}